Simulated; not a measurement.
{"formula": "Au13Ga2", "space_group": "P-1", "property": "orbital make-up of the electronic states", "method": {"name": "r²SCAN, with Löwdin's projections of the states", "program": "our DFT code", "known_error": "In our tests on 61 crystals, our DFT code and VASP agreed within 0.05 eV on a centre and 1 point on a share nine times in ten, but another choice of orbitals often changes a share by 10 to 60% of itself, and typically moves a centre by 0.1 eV, or by 0.3 for an early metal's d and 0.7 for a metal's p."}, "notes": ["Our DFT code projects the states on free atoms' orbitals, made orthogonal by Löwdin's method, and our own script averages over energy, so counts and shares are approximate.", "A shell's centre is the mean energy of the middle 80% of its filled states, over all its element's atoms, and its marks are the means around their 10% and 90% points. Its count includes its share of the bonds, so a formally empty shell has one too.", "Energies are from the Fermi level, and states are counted down to −12 eV, or −17 for Ga 4s and Ga 4p. A shell may have gaps between its marks, so its centre is a mean and needn't be a level. Weight in a distant band can pull a mark far out, and the centre too.", "Densities of states are of both spins, and are converged to about 5%, except beside narrow peaks and in dips. Those at the Fermi level are averaged over about 0.1 eV, so beside a steep edge they take in its tail.", "These states are calculated without spin–orbit coupling, which would split Au 5d."], "caution": "Some of these results are doubtful; see the notes after them.", "structure": {"cell": {"a": 6.786, "b": 7.083, "c": 7.16, "alpha": 64.04, "beta": 62.97, "gamma": 68.27}, "sites": [["Au", "1a", 0, 0, 0], ["Au", "2i", 0.1094, 0.1342, 0.5101], ["Au", "2i", 0.1496, 0.5718, 0.2306], ["Au", "2i", 0.1816, 0.3158, 0.0013], ["Au", "2i", 0.3493, 0.3618, 0.5508], ["Au", "2i", 0.3538, 0.8779, 0.2079], ["Au", "2i", 0.4561, 0.7963, 0.814], ["Ga", "2i", 0.2188, 0.7053, 0.6811]], "relaxed_in": "r²SCAN", "starting_structure": "a calculated one from the Alexandria database"}, "values": {"filled_shells": {"Au 5d": {"electrons_per_atom": 9.7, "centre_eV": -4.37, "lower_mark_eV": -6.3, "upper_mark_eV": -2.5}, "Ga 4s": {"electrons_per_atom": 1.4, "centre_eV": -6.83, "lower_mark_eV": -9.5, "upper_mark_eV": -1.0}, "Ga 4p": {"electrons_per_atom": 2.4, "centre_eV": -4.32, "lower_mark_eV": -7.4, "upper_mark_eV": -0.6}}, "states_at_the_fermi_level_per_eV_per_atom": 0.29, "mean_states_per_eV_per_atom_in_ranges_from_the_fermi_level": {"−1.5 to 0 eV": 0.31, "−0.3 to 0 eV": 0.3, "0 to 0.3 eV": 0.27, "0 to 1.5 eV": 0.26}, "shares_at_the_fermi_level_percent": {"Au 5d": 27, "Ga 4p": 21, "Ga 4s": 6, "the rest": 46}, "states_at_the_fermi_level_per_eV_per_atom_of_its_element": {"Au 5d": 0.09, "Ga 4s": 0.12, "Ga 4p": 0.46}}, "ground_state": {"method": "r²SCAN", "program": "our DFT code", "energy_above_hull_meV_per_atom": 34, "magnetic_order": "none"}, "notes_on_the_results": {"notes": ["Within 1.5 eV of the Fermi level the density of states, per eV and atom and averaged over about 0.1 eV, is highest (0.34) at the lower end of that range. Within 1.5 eV of the Fermi level it is lowest (0.23) at +0.90 eV.", "The rest of the states lies in shells that aren't named, such as most elements' outer s, or in no orbital, as between the atoms. At the Fermi level it is so large that the named shells are a poor description. Most metals' empty p shells aren't projected on, so their neighbours' counts and shares take in part of that weight."]}, "run_times": {"this_property": ["Our DFT code, r²SCAN single point with density of states (15 atoms, 6×6×6 k-mesh, 11×11×11 k-mesh for the density of states): 4.5 min on 16 vCPUs (Intel Xeon)."]}}